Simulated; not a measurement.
{"formula": "ScTi2O5", "space_group": "Cc", "property": "lattice thermal conductivity", "of": {"temperature_K": 300}, "method": {"name": "the phonons' Boltzmann equation with three-phonon, four-phonon and isotope scattering but none by spins, and wave-like tunnelling between branches, on forces from r²SCAN+U", "program": "The DFT code, phono3py 4.13 and FourPhonon 1.3, with our own scripts for the force constants", "known_error": "Our test against measurement left out runs that failed such a check."}, "notes": ["Those differ slightly, which adds to the error of any difference between the runs, and can by itself fail a check.", "The crystal is taken as perfectly ordered, and any mixing of its elements on one kind of site, as in a solid solution, would usually lower the conductivity, and greatly if their masses differ widely.", "The forces are those of the ferromagnetic state that was calculated, at 0 K. Heat that the spins carry is left out, and so is their scattering of phonons. That scattering would lower the lattice's part, above all where the spins are disordered. In our test at 300 K, MnF₂, MnO and MnTe, and NiO and Fe₂O₃ with a U, came out at 0.7 to 1.4 times their measured conductivities, but Cr₂O₃ at 3.4 times.", "An element's sites are numbered in the order in which the structure lists them.", "Wavevectors q are in the reciprocal axes of the conventional cell.", "The remaining notes are on the crystal's structure and ground state.", "r²SCAN+U can choose the wrong magnetic order, or give one to a crystal that really has none.", "A U can give moments to a compound with one d electron that really has none, as it does the metal SrVO₃, and VO₂, whose ions really pair.", "With a U, an order of the d orbitals can distort a crystal far more than it really does."], "caution": "Some of these results are doubtful; see the notes after them.", "values": {"conductivity_W_per_m_K": null}, "structure": {"cell": {"a": 10.246, "b": 5.257, "c": 7.182, "beta": 111.27}, "sites": [["Sc", "4a", 0, 0.0037, 0], ["Ti", "4a", 0.1308, 0.4928, 0.2175], ["Ti", "4a", 0.3664, 0.0014, 0.7769], ["O", "4a", 0.0739, 0.3414, 0.9331], ["O", "4a", 0.1972, 0.1568, 0.6645], ["O", "4a", 0.3073, 0.3276, 0.3299], ["O", "4a", 0.4158, 0.1449, 0.0501], ["O", "4a", 0.493, 0.2875, 0.7489]], "relaxed_in": "r²SCAN+U (U = 1.4 eV on Ti)", "starting_structure": "a calculated one from the Alexandria database"}, "ground_state": {"method": "r²SCAN+U", "program": "dft", "energy_above_hull_meV_per_atom": 18, "magnetic_order": "ferromagnetic"}, "notes_on_the_results": {"notes": ["The conductivity isn't settled, since the fitted force constants miss the cubic forces by 40.0%, where the limit is 25%. That is a failure of the fit, which in a magnet or a metal can come of the electrons changing their state as the atoms move.", "The solution itself came to 6.70 W/(m K), as a mean over directions. That and the figures below may be far off, and count as no values. The force constants were fitted to the forces in 132 randomly displaced supercells, with Born charges found by perturbation theory with PBEsol+U, on the crystal as relaxed in that, with a U of 4 eV on Ti.", "By direction, the solution came to 6.66 W/(m K) along a, 6.22 along b and 6.66 along c, and its principal values are 6.15, 6.22 and 7.74. The lowest lies 34° from a.", "The heat capacity is 2.79 MJ/(m³ K). In displacements as large as classical thermal motion's, the cubic forces are 18% of the harmonic ones. The strongest bonds set that figure, which says little of a loosely held atom. Over all the modes, most of which carry little heat, the phonons' widths are on average 2.3% of their frequencies. Four-phonon collisions make 3% of the scattering of those that carry the heat.", "Half of the heat is carried by phonons below 86 cm⁻¹, and nine tenths below 210, in a spectrum that reaches 785. Half is carried by free paths of over 35 nm, in modes that hold 0.53% of the heat capacity. Half is carried by phonons that are faster than 4.3 km/s, and half by those that live longer than 7.0 ps. These medians follow whichever modes still carry the heat, so more scattering can raise them.", "By frequency, in steps of 50 cm⁻¹ from zero, the shares of the heat are 21, 40, 22, 6, 4 and 3%, with 4% above 300. By branch, counted from the lowest at each wavevector, the first 6 carry 28, 25, 29, 3, 2 and 1%, and the other 42 together 12%.", "These are the 8 modes with the largest shares of the heat on this mesh of 450 wavevectors, each with its number of equivalent wavevectors, its frequency, speed and lifetime, and their joint share: branch 3 at q = (1/5, 0, 0), ×2, 63 cm⁻¹, 8.9 km/s, 21 ps, 4.3%; branch 3 at q = (0, 1/9, 0), ×2, 63 cm⁻¹, 8.7 km/s, 16 ps, 3.2%; branch 3 at q = (1/5, 1/9, 0), ×4, 87 cm⁻¹, 8.3 km/s, 9.7 ps, 3.2%; branch 1 at q = (1/5, 0, 0), ×2, 27 cm⁻¹, 3.8 km/s, 79 ps, 3.0%; branch 3 at q = (0, 0, 1/5), ×2, 85 cm⁻¹, 8.1 km/s, 11 ps, 2.7%; branch 1 at q = (1/5, 0, −1/5), ×2, 36 cm⁻¹, 4.8 km/s, 30 ps, 2.4%; branch 2 at q = (0, 1/9, 0), ×2, 31 cm⁻¹, 4.4 km/s, 46 ps, 2.4%; branch 3 at q = (0, 1/9, 1/5), ×4, 102 cm⁻¹, 7.7 km/s, 6.5 ps, 2.1%. The modes nearest Γ also stand for the longer waves that the mesh misses, so their shares, and those of the lowest frequencies, depend on the mesh.", "It would be 2% higher without four-phonon scattering, the same with one isotope of each element, and the same by relaxation times. Tunnelling between modes gives 11% of it, or 0.72 W/(m K), which is left out of the shares of the heat above. Our own correction for the longest sound waves, which phono3py's mesh samples poorly, gives 16% of the conductivity. In grains of 100 nm, whose walls scatter every phonon, it is 4.70 W/(m K), or 70% as much. Of the heat in those grains, tunnelling aside, half is carried below 102 cm⁻¹ and nine tenths below 253, and the lowest three branches carry 74%. With the bulk crystal's tunnelling, the conductivity within such a grain is 4.41 W/(m K) along a, 4.40 along b and 5.00 along c. Tunnelling isn't calculated again for the mean values without four-phonon scattering, with one isotope of each element and in grains, but is held at 0.72 W/(m K).", "By the fitted force constants, the lowest optical mode at Γ is 169 cm⁻¹, moving the atoms mostly along a, with 65% of its kinetic energy on Ti (37% on Ti1 and 29% on Ti2) and 32% on O (13% on O3); and the lowest mode of the waves that double the cell, at the zone-boundary point q = (1, 0, 0), is 88 cm⁻¹, moving the atoms mostly along c, with 42% of its kinetic energy on Ti (21% on Ti1 and 20% on Ti2), 32% on Sc and 26% on O.", "A separate calculation of its harmonic spectrum, by frozen waves, found no imaginary mode at its own wavevectors.", "The remaining notes are on the crystal's structure and ground state.", "The crystal's relaxation began in space group C2/c with 16 atoms in the primitive cell, and didn't keep that symmetry."]}, "run_times": {"this_property": ["Drawing of randomly displaced supercells: 2 s on 4 vCPUs (AMD EPYC).", "r²SCAN+U single point, 144 runs (spin-polarised): from 31 s (48 atoms, 12 k-points) to 8.8 min (80 atoms, 12 k-points) on 16 vCPUs, summing to 4.0 h.", "r²SCAN+U single point, 2 runs (spin-polarised): 4.5 min (64 atoms, 12 k-points) and 9.0 min (80 atoms, 9 k-points) on 16 vCPUs (AMD EPYC).", "PBEsol+U single point, 4 runs (16 atoms, spin-polarised): from 12 s (30 k-points, light settings) to 25 s (60 k-points) on 4 vCPUs (AMD EPYC), summing to 69 s.", "PBEsol+U single point (16 atoms, 245 k-points, spin-polarised): 23 s on 16 vCPUs (AMD EPYC).", "PBEsol+U search for the lowest filling of the orbitals, 2 runs (16 atoms, 15 k-points, spin-polarised, light settings): 10 to 45 s each on 4 vCPUs (AMD EPYC).", "PBEsol+U relaxation (16 atoms, 60 k-points, spin-polarised, 8 steps): 28 s on 16 vCPUs (AMD EPYC).", "PBEsol+U single point with band energies, 3 runs (16 atoms, 245 k-points, spin-polarised): from 21 s (bands at 15 k-points) to 28 s (bands at 107 k-points) on 16 vCPUs (AMD EPYC), summing to 71 s.", "PBEsol+U DFPT permittivity and Born charges with their ground state (16 atoms, 100 k-points, 120-point k-mesh for the field's response in a reduced basis, spin-polarised): 4.6 min on 16 vCPUs (AMD EPYC).", "phono3py and FourPhonon, phonon Boltzmann transport with three-phonon scattering and randomly sampled four-phonon processes, after a fit of force constants to given forces (16 atoms, 450 three-phonon q-points): 9.0 min on 16 vCPUs (AMD EPYC).", "Together these used 72 vCPU-hours."]}}